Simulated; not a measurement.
{"formula": "Rh2CdIn", "space_group": "Fm-3m", "property": "relaxed structure and formation energy", "method": {"name": "r²SCAN", "program": "dft", "known_error": "On alloys and other crystals with few anions or none in our tests, it missed measured formation enthalpies by 0.05 eV per atom and volumes by 1.5% on average. Its competing phases and elements may have used any of our builds. Put on one zero, their energies agreed within 0.13 meV per atom in nine of ten, but about one magnetic run in fifty ended in another state."}, "notes": ["A learned potential took the relaxation's first steps, and DFT finished it. No distortion of lower symmetry was looked for, except any that an order of spins or orbitals brings, so the crystal may be unstable against one.", "The hull is built from a list of measured and predicted phases of these elements, in the same method. Most of those were relaxed by a learned potential and then loosely by DFT, which in a few left the potential's cell as it was.", "In our tests the cohesive energies of 22 transition metals missed by 0.4 eV per atom on average, and a compound carries its elements' errors in proportion.", "The states at the Fermi level are averaged over about 0.1 eV.", "The formation energy is relative to fcc Rh, hcp Cd and tetragonal In.", "Our list of phases has no other structure of this formula, so none was compared.", "The relaxed crystal is itself among the listed phases, one from the Materials Project."], "values": {"formation_energy_eV_per_atom": -0.387, "energy_above_hull_meV_per_atom": 0, "cohesive_energy_eV_per_atom": 3.97, "band_gap_eV": 0.0, "states_at_fermi_level_per_eV_per_atom": 0.37, "unenhanced_sommerfeld_coefficient_mJ_per_K2_per_mol_of_atoms": 0.87, "density_g_per_cm3": 11.04, "volume_Å3_per_atom": 16.28, "magnetic_order": "none", "dimensions_of_bonding": 3, "is_polar": false, "nearest_neighbours_Å": {"Rh–Cd": 2.77, "Rh–In": 2.77}, "neighbours": {"Rh": "4 Cd at 2.77 Å, 4 In at 2.77 Å and 6 Rh at 3.19 Å", "Cd": "8 Rh at 2.77 Å and 6 In at 3.19 Å", "In": "8 Rh at 2.77 Å and 6 Cd at 3.19 Å"}, "lowest_mixture_of_other_formulas": [{"formula": "Rh3CdIn2", "space_group": "P-3m1", "share_of_atoms": 0.75, "formation_energy_eV_per_atom": -0.452, "structure_is_by_analogy": true}, {"formula": "RhCd2", "space_group": "P4/mmm", "share_of_atoms": 0.188, "formation_energy_eV_per_atom": -0.195, "structure_is_by_analogy": true}, {"formula": "Rh", "share_of_atoms": 0.062}], "energy_above_that_mixture_meV_per_atom": -11}, "structure": {"cell": {"a": 6.386}, "sites": [["Rh", "8c", 0.25, 0.25, 0.25], ["Cd", "4a", 0, 0, 0], ["In", "4b", 0.5, 0.5, 0.5]], "relaxed_in": "r²SCAN", "before_relaxation": {"source": "a calculated one from the Open Quantum Materials Database", "space_group": "Fm-3m", "cell": {"a": 6.459}, "sites": [["Rh", "8c", 0.25, 0.25, 0.25], ["Cd", "4a", 0, 0, 0], ["In", "4b", 0.5, 0.5, 0.5]]}}, "notes_on_the_results": {"notes": ["No lower state came from starting with parallel spins."]}, "run_times": {"relaxation_and_ground_state": ["The learned potential PET-MAD, first guess at the structure, which DFT may not use (4 atoms): 9 s on 4 vCPUs (AMD EPYC).", "r²SCAN single point, 4 runs (4 atoms): from 3 s (5×5×5 k-mesh, spin-polarised) to 4 s (8×8×8 k-mesh, spin-polarised, light settings) on 4 vCPUs (AMD EPYC), summing to 14 s.", "r²SCAN relaxation, 2 runs (4 atoms): 4 s (8×8×8 k-mesh, 5 steps) and 8 s (15×15×15 k-mesh, 3 steps) on 4 vCPUs (AMD EPYC).", "r²SCAN single point with band energies (4 atoms, 9×9×9 k-mesh, bands at 132 k-points): 5 s on 4 vCPUs (AMD EPYC).", "Together these used 2.7 vCPU-minutes."]}}